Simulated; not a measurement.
{"formula": "Cs2AcBiS4", "space_group": "P2/m", "property": "refractive index and optical absorption", "method": {"name": "r²SCAN with spin–orbit coupling, by independent particles, with the shift that would give HSE06's gap without the coupling, and without excitons, local fields or phonons", "program": "dft", "known_error": "In our tests it missed 15 measured gaps of compounds of Tl, Pb or Bi by 0.4 eV on average, mostly too low, and eight refractive indices were 4% too high."}, "notes": ["Each transition is smeared by 0.1 eV, which limits how well an onset is placed.", "The remaining notes are on the crystal's structure and ground state.", "Without spin–orbit coupling, the gap in r²SCAN+rVV10 of a compound of Pb, Bi or Po can be far wider than the real one, as it is in PbTe and Bi₂Te₃.", "With spin–orbit coupling a gap in r²SCAN+rVV10 is usually too narrow, so it needn't be nearer the real one than the gap without."], "structure": {"cell": {"a": 7.442, "b": 4.314, "c": 8.434, "beta": 107.17}, "sites": [["Cs", "1a", 0, 0, 0], ["Cs", "1e", 0.5, 0.5, 0], ["Bi", "1f", 0, 0.5, 0.5], ["Ac", "1g", 0.5, 0, 0.5], ["S", "2m", 0.2208, 0, 0.6919], ["S", "2n", 0.2575, 0.5, 0.3049]], "relaxed_in": "r²SCAN+rVV10", "starting_structure": "a calculated one from the Alexandria database"}, "values": {"refractive_index_at_long_wavelengths": 2.44, "electronic_permittivity": 5.95, "refractive_index_at_589_nm": 2.72, "refractive_index_at_589_nm_by_polarisation": {"nearly perpendicular to the ab plane": 2.56, "at 4° from a": 2.74, "along b": 2.86}, "birefringence_at_long_wavelengths": 0.177, "birefringence_at_589_nm": 0.3, "abbe_number": null, "onset_of_direct_absorption_at_1_per_μm_eV": 2.45, "onset_above_band_gap_eV": 0.38, "onset_of_direct_absorption_at_10_per_μm_eV": 2.79, "direct_absorption_at_589_nm_per_μm": 0, "efficiency_of_an_ideal_solar_cell_0.5_μm_thick_by_direct_absorption_percent": 11.2}, "ground_state": {"method": "r²SCAN+rVV10", "program": "dft", "energy_above_hull_meV_per_atom": 8, "magnetic_order": "none"}, "notes_on_the_results": {"notes": ["Every transition is moved up by 0.37 eV, which without the coupling would make the least direct gap 2.87 eV, as in HSE06. The coupling narrows r²SCAN's least direct gap by 0.49 eV, to 2.01 eV, which the shift makes 2.38 eV. It narrows r²SCAN's band gap by 0.45 eV, and the same change turns the 2.51 eV in HSE06 into 2.07 eV.", "Some polarisation reaches 1 per μm at 2.40 eV, and at 2.53 eV all of them do, a spread of 0.12 eV. The first polarisation lies perpendicular to the bc plane and the last at 6° from c, 86° apart.", "Up to 9 eV, the mean ε₂, smoothed by 0.1 eV, has peaks of 6.8 at 3.2 eV, 7.9 at 4.9 eV and 5.4 at 7.6 eV.", "The mean index rises by 0.3954 from 656 to 486 nm, for an Abbe number of 4.4, which doesn't count, since the crystal absorbs at or near those wavelengths.", "Sunlight (AM1.5G) offers 13.2 mA/cm² above the band gap of 2.07 eV, of which a film 500 nm thick on a mirror, with no reflection at its front, absorbs 7.0 by direct transitions. With only the radiative loss of a perfect absorber with that gap, a film's efficiency would be 11.2%. With so indirect a gap a real film also absorbs with a phonon's help, as silicon does, and could be far more efficient.", "Without the coupling, by the same functional and shift, absorption would reach 1 per μm at 2.99 eV, which is 0.48 eV above its band gap of 2.51 eV; the spread between polarisations would be 0.35 eV; the index at 589 nm would be 2.56; a film's efficiency would be 4.2%."]}, "run_times": {"this_property": ["r²SCAN single point, 2 runs (8 atoms): 6 s (36 k-points) and 16 s (144 k-points) on 4 vCPUs (AMD EPYC).", "r²SCAN single point with band energies, 2 runs (8 atoms, 36 k-points): 10 s (bands at 34 k-points) and 19 s (bands at 98 k-points) on 4 vCPUs (AMD EPYC).", "HSE06 single point with band energies (8 atoms, 48 k-points, bands at 4 k-points): 13 s on 16 vCPUs (AMD EPYC).", "r²SCAN+SOC single point with band energies (8 atoms, 36 k-points, with a search for the band edges over many further k-points): 3.9 min on 16 vCPUs (Intel Xeon).", "r²SCAN+SOC single point with independent-particle optics (8 atoms, 54 k-points, 1,458-point k-mesh for the optics, 116 empty bands): 42 min on 16 vCPUs (Intel Xeon).", "r²SCAN single point with independent-particle optics (8 atoms, 54 k-points, 1,458-point k-mesh for the optics, 58 empty bands): 2.1 min on 16 vCPUs (Intel Xeon).", "r²SCAN single point with independent-particle optics (8 atoms, 72 k-points, 58 empty bands, k·p interpolation between the k-points): 5.2 min on 4 vCPUs (Intel Xeon).", "Together these used 13 vCPU-hours."]}}